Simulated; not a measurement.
{"formula": "LaRh2Ga", "space_group": "R-3m", "property": "Bader charges", "method": {"name": "r²SCAN, with Bader's analysis of the density", "program": "our DFT code", "known_error": "In our tests on over 100 crystals, our DFT code's and VASP's mean charges of an element differed by 0.01 e in the median, and by about 0.3 e at most, in perchlorates, where our DFT code's match a calculation with all the electrons."}, "notes": ["A Bader charge is not an oxidation state: in a salt it's usually smaller, and in an alloy it also counts how the atoms share the space.", "Our own script averages the atoms' charges, and gives any maximum of the density on a bond between two like atoms of a non-metal or metalloid to those atoms.", "Electrons between the atoms, as in an electride, count as an atom's unless the density has a maximum there."], "values": {"mean_charges_e": {"La": 1.48, "Rh": -0.86, "Ga": 0.24}, "mean_basin_volumes_Å3": {"La": 21.5, "Rh": 20.8, "Ga": 15.4}}, "structure": {"cell": {"a": 4.28, "c": 14.847}, "sites": [["La", "3a", 0, 0, 0], ["Rh", "6c", 0, 0, 0.2088], ["Ga", "3b", 0, 0, 0.5]], "relaxed_in": "r²SCAN", "starting_structure": "a calculated one from the Alexandria database"}, "ground_state": {"method": "r²SCAN", "program": "our DFT code", "energy_above_hull_meV_per_atom": 101, "magnetic_order": "none"}, "run_times": {"this_property": ["Our DFT code, r²SCAN single point with Bader charges (4 atoms, 3,125 k-points): 59 s on 4 vCPUs (Intel Xeon)."]}}